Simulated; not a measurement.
{"formula": "NiGa5", "space_group": "I4/mcm", "property": "Bader charges", "method": {"name": "r²SCAN, with Bader's analysis of the density", "program": "our DFT code", "known_error": "In our tests on over 100 crystals, our DFT code's and VASP's mean charges of an element differed by 0.01 e in the median, and by about 0.3 e at most, in perchlorates, where our DFT code's match a calculation with all the electrons."}, "notes": ["A Bader charge is not an oxidation state: in a salt it's usually smaller, and in an alloy it also counts how the atoms share the space.", "Our own script averages the atoms' charges, and gives any maximum of the density on a bond between two like atoms of a non-metal or metalloid to those atoms.", "Electrons between the atoms, as in an electride, count as an atom's unless the density has a maximum there."], "structure": {"cell": {"a": 6.276, "c": 9.604}, "sites": [["Ni", "4a", 0, 0, 0.25], ["Ga", "4c", 0, 0, 0], ["Ga", "16l", 0.1505, 0.6505, 0.1431]], "relaxed_in": "r²SCAN", "starting_structure": "a calculated one from the Materials Project"}, "values": {"mean_charges_e": {"Ni": -0.52, "Ga": 0.1}, "mean_basin_volumes_Å3": {"Ni": 13.5, "Ga": 16.2}}, "ground_state": {"method": "r²SCAN", "program": "our DFT code", "energy_above_hull_meV_per_atom": 35, "magnetic_order": "none"}, "run_times": {"this_property": ["Our DFT code, r²SCAN single point with Bader charges (12 atoms, 8×8×8 k-mesh): 19 s on 4 vCPUs (AMD EPYC)."]}}